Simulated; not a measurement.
{"formula": "Zr6Ni16Si7", "space_group": "Fm-3m", "property": "orbital make-up of the electronic states", "method": {"name": "r²SCAN, with Löwdin's projections of the states", "program": "our DFT code", "known_error": "In our tests on 61 crystals, our DFT code and VASP agreed within 0.05 eV on a centre and 1 point on a share nine times in ten, but another choice of orbitals often changes a share by 10 to 60% of itself, and typically moves a centre by 0.1 eV, or by 0.3 for an early metal's d and 0.7 for a metal's p."}, "notes": ["Our DFT code projects the states on free atoms' orbitals, made orthogonal by Löwdin's method, and our own script averages over energy, so counts and shares are approximate.", "A shell's centre is the mean energy of the middle 80% of its filled states, over all its element's atoms, and its marks are the means around their 10% and 90% points. Its count includes its share of the bonds, so a formally empty shell has one too.", "Energies are from the Fermi level, and states are counted down to −12 eV, or −17 for Zr 4d and Si 3p. A shell may have gaps between its marks, so its centre is a mean and needn't be a level. Weight in a distant band can pull a mark far out, and the centre too.", "Densities of states are of both spins, and are converged to about 5%, except beside narrow peaks and in dips. Those at the Fermi level are averaged over about 0.1 eV, so beside a steep edge they take in its tail.", "The rest of the states lies in shells that aren't named, such as most elements' outer s, or in no orbital, as between the atoms. Most metals' empty p shells aren't projected on, so their neighbours' counts and shares take in part of that weight."], "values": {"filled_shells": {"Zr 4d": {"electrons_per_atom": 3.1, "centre_eV": -2.58, "lower_mark_eV": -6.3, "upper_mark_eV": -0.5}, "Ni 3d": {"electrons_per_atom": 8.9, "centre_eV": -2.32, "lower_mark_eV": -4.1, "upper_mark_eV": -0.9}, "Si 3p": {"electrons_per_atom": 3.2, "centre_eV": -4.3, "lower_mark_eV": -6.4, "upper_mark_eV": -1.1}}, "states_at_the_fermi_level_per_eV_per_atom": 0.56, "mean_states_per_eV_per_atom_in_ranges_from_the_fermi_level": {"−1.5 to 0 eV": 0.94, "−0.3 to 0 eV": 0.65, "0 to 0.3 eV": 0.54, "0 to 1.5 eV": 0.47}, "shares_at_the_fermi_level_percent": {"Ni 3d": 53, "Zr 4d": 24, "Si 3p": 13, "the rest": 11}, "states_at_the_fermi_level_per_eV_per_atom_of_its_element": {"Zr 4d": 0.64, "Ni 3d": 0.54, "Si 3p": 0.29}}, "structure": {"cell": {"a": 11.389}, "sites": [["Zr", "24e", 0.2921, 0, 0], ["Ni", "32f", 0.1184, 0.1184, 0.1184], ["Ni", "32f", 0.3305, 0.3305, 0.3305], ["Si", "4a", 0, 0, 0], ["Si", "24d", 0, 0.25, 0.25]], "relaxed_in": "r²SCAN", "starting_structure": "a calculated one from the Materials Project"}, "ground_state": {"method": "r²SCAN", "program": "our DFT code", "energy_above_hull_meV_per_atom": 0, "magnetic_order": "none"}, "notes_on_the_results": {"notes": ["Within 1.5 eV of the Fermi level the density of states, per eV and atom and averaged over about 0.1 eV, is highest (1.72) at the lower end of that range. Within 1.5 eV of the Fermi level it is lowest (0.32) at +0.95 eV."]}, "run_times": {"this_property": ["Our DFT code, r²SCAN single point with density of states (29 atoms, 6×6×6 k-mesh, 10×10×10 k-mesh for the density of states): 41 s on 16 vCPUs (AMD EPYC)."]}}